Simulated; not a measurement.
{"formula": "Y3Au2Cd3", "space_group": "P-62m", "property": "Bader charges", "method": {"name": "r²SCAN, with Bader's analysis of the density", "program": "our DFT code", "known_error": "In our tests on over 100 crystals, our DFT code's and VASP's mean charges of an element differed by 0.01 e in the median, and by about 0.3 e at most, in perchlorates, where our DFT code's match a calculation with all the electrons."}, "notes": ["A Bader charge is not an oxidation state: in a salt it's usually smaller, and in an alloy it also counts how the atoms share the space.", "Our own script averages the atoms' charges, and gives any maximum of the density on a bond between two like atoms of a non-metal or metalloid to those atoms.", "Electrons between the atoms, as in an electride, count as an atom's unless the density has a maximum there.", "The values leave out spin–orbit coupling."], "values": {"mean_charges_e": {"Y": 1.7, "Au": -1.73, "Cd": -0.55}, "mean_basin_volumes_Å3": {"Y": 16.5, "Au": 29.6, "Cd": 27.8}}, "structure": {"cell": {"a": 7.662, "c": 3.778}, "sites": [["Y", "3f", 0.4144, 0, 0], ["Au", "2d", "1/3", "2/3", 0.5], ["Cd", "3g", 0.7742, 0, 0.5]], "relaxed_in": "r²SCAN", "starting_structure": "a calculated one from the Alexandria database"}, "ground_state": {"method": "r²SCAN", "program": "our DFT code", "energy_above_hull_meV_per_atom": 14, "magnetic_order": "none"}, "run_times": {"this_property": ["Our DFT code, r²SCAN single point with Bader charges (8 atoms, 637 k-points): 47 s on 4 vCPUs (Intel Xeon)."]}}